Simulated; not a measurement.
{"material": "amorphous SiO₂/largely crystalline HfO₂ with an oxide layer of 50% Li and 50% Ta", "family": "dipole layers between amorphous silica and largely crystalline hafnia", "design": {"dopant": "Li", "codopant": "Ta", "share": 50}, "added_cations_1e14_per_cm2": {"Li": 3.63, "Ta": 3.63}, "method": "Learned potentials made this structure. NEP89 quenched the two films, and PET-MAD relaxed them, and then, with every mass set to 25 u, melted the middle of the stack at 5000 K, held it at 3200 K for 4.5 ps, cooled it to 1400 K in 9 ps and then to 100 K, and relaxed it. r²SCAN at 500 eV (PAW, Γ point, dipole correction) then relaxed it for up to 12 steps, towards 0.12 eV/Å. Atoms tagged 0 stayed where the potentials put them, and those tagged 2 moved as one body. The undoped stacks' and crystalline oxides' values were calculated beforehand in the DFT code, with the same PAW files. A threshold shift is the vacuum step of a blank, which is the same stack with a layer of HfO₂, less this stack's.", "check_against_measurements": "This method missed its check: for six elements, differences between mean shifts were 0.32 V off, where 0.25 was allowed and predicting no change gives 0.44. That supports a large change's direction, and not its size. The other quantities are unchecked. No measured shift was compared for Li.", "limits": "There is no silicon channel, gate metal or fixed charge, and the layer was put at the interface by hand. The potentials have no explicit long-range electrostatics. PET-MAD's energies favour large dipoles more than r²SCAN's do, so it probably exaggerates differences between layers. The slab's free faces can set its gap. The melt's height is fixed by an assumed volume for each oxide, which the added thickness mostly repeats.", "note": "This is one small glass. Its step scatters from glass to glass by 0.6 to 1.2 V, depending on the layer, so only the mean of many is a prediction. A state's shares are as the DFT code divides it among the atoms, and another division would give other shares.", "zero_of_the_shifts": "The blank only adds HfO₂ to HfO₂, which should shift nothing, yet its vacuum step lies 0.26 ± 0.05 V from that of the stack with no layer, for an unknown cause. So the zero of these shifts is unsure by about that much, and those from the blank were mostly more negative than the measured ones.", "threshold_shift_of_all_cells_V": {"mean": -0.584, "standard_error": 0.069, "cells": 128, "mean_from_the_stack_with_no_layer": -0.319}, "r2SCAN": {"vacuum_step_hafnia_less_silica_eV": -0.159, "slab_gap_eV": 3.715, "highest_filled_state_shares": {"O": 0.95, "Si": 0.0, "Hf": 0.05, "Ta": 0.0, "Li": 0.0}, "lowest_empty_state_shares": {"O": 0.34, "Si": 0.03, "Hf": 0.01, "Ta": 0.62, "Li": 0.0}, "threshold_shift_V": -1.768, "largest_force_left_eV_per_angstrom": 0.387, "dopants": {"Li": {"effective_coordination_number": 2.81, "oxygen_bond_angstrom": 1.934, "share_of_its_oxygens_on_Si": 0.64, "share_of_its_oxygens_on_Hf": 0.27}, "Ta": {"effective_coordination_number": 5.32, "oxygen_bond_angstrom": 1.971, "share_of_its_oxygens_on_Si": 0.47, "share_of_its_oxygens_on_Hf": 0.42}}, "Si_O_Si_bridges": 39, "oxygens_on_one_Si": 18, "O_O_bonds": 0}, "structure_from_the_learned_potentials": {"cell_angstrom": [10.5, 10.5, 29.0], "elements": "O O O O Si O O Si Si Si O O Si O O O O Si Si O O O O O Si Si O Si O O O O O Si Si Si O Si Si Si Si O O O O O O Si O O O O O O O O O O Si Si Si O O Si O O Si O O O Si O O O O O Hf O O Hf O O O O Hf O O O O O O O Hf O Hf O Hf O O Hf O O Hf Hf Hf Hf O Hf Hf O O Hf O O Hf O O O O O O Hf Hf O Hf O O O O O Hf Hf Hf O O Hf O Hf O O Hf O O O Ta O Li O O Li O O Li O O Ta Ta O O Li O Ta O O", "tags": "10110100000110001001000101100101011111111000110110010101111011101001000121111222212212211111221112221112111221121212212121112112121222221221122211111111111111111111", "positions_angstrom": [[4.539, 1.63, 13.918], [8.428, 9.501, 7.613], [1.344, 2.356, 9.735], [2.259, 6.239, 10.722], [6.46, 1.243, 6.136], [8.112, 7.9, 12.521], [7.334, 5.438, 5.853], [0.918, 10.482, 6.65], [5.293, 10.36, 8.381], [8.407, 6.592, 6.312], [3.147, 2.494, 6.219], [8.928, 4.567, 12.709], [7.725, 9.108, 11.51], [2.041, 4.934, 6.19], [6.105, 4.55, 8.103], [6.341, 0.931, 7.729], [5.023, 10.441, 9.946], [0.314, 2.493, 8.463], [7.405, 8.448, 8.308], [2.02, 10.27, 10.073], [0.814, 1.424, 7.373], [8.409, 8.034, 5.481], [5.873, 8.886, 7.92], [4.672, 5.359, 10.225], [0.693, 5.272, 7.057], [4.723, 9.436, 11.192], [6.799, 2.417, 12.26], [3.574, 0.929, 6.264], [9.287, 2.164, 8.856], [5.412, 2.838, 9.927], [3.861, 0.274, 7.74], [3.739, 9.856, 12.4], [2.281, 0.068, 5.752], [0.735, 9.47, 9.469], [7.682, 7.432, 14.054], [9.259, 4.101, 11.192], [4.151, 6.745, 12.564], [0.858, 6.366, 9.894], [9.1, 1.096, 10.596], [7.636, 2.263, 16.504], [1.938, 1.261, 10.796], [7.872, 6.982, 7.804], [10.147, 10.115, 5.702], [5.003, 0.852, 5.466], [6.18, 9.49, 11.945], [0.433, 7.957, 10.032], [0.218, 3.897, 7.722], [6.842, 2.654, 10.666], [9.638, 2.477, 11.354], [9.927, 5.966, 6.286], [1.153, 6.205, 8.285], [4.314, 8.028, 10.458], [7.592, 0.254, 5.476], [6.32, 8.238, 14.511], [3.555, 4.084, 8.23], [7.5, 1.283, 10.096], [3.924, 5.494, 15.031], [3.292, 1.771, 11.5], [3.306, 9.61, 15.966], [6.264, 4.364, 6.471], [3.836, 6.546, 10.953], [10.01, 10.484, 9.776], [10.289, 5.204, 10.458], [4.898, 4.13, 9.144], [1.192, 0.897, 12.249], [6.743, 2.852, 6.022], [3.355, 4.049, 6.604], [2.874, 9.164, 17.532], [0.94, 9.397, 7.854], [4.732, 4.597, 5.916], [8.635, 9.6, 6.003], [7.629, 8.618, 9.921], [4.581, 9.509, 21.718], [0.334, 9.441, 17.799], [5.134, 4.11, 13.25], [5.852, 4.094, 19.374], [1.775, 6.06, 19.4], [7.35, 0.762, 23.478], [2.052, 9.507, 21.512], [0.81, 2.509, 23.1], [7.35, 7.765, 23.49], [8.421, 7.698, 19.91], [7.35, 4.258, 23.484], [4.907, 4.263, 23.527], [4.605, 0.865, 18.147], [4.906, 7.757, 23.529], [4.586, 2.511, 21.713], [5.923, 7.658, 19.683], [8.524, 0.901, 19.744], [8.435, 4.249, 19.906], [0.399, 6.184, 17.794], [8.89, 7.248, 15.026], [6.055, 2.51, 23.107], [9.828, 9.508, 21.721], [4.312, 4.409, 18.066], [6.403, 1.766, 17.48], [7.178, 2.546, 19.431], [4.908, 0.761, 23.529], [7.301, 6.018, 21.529], [6.054, 9.509, 23.11], [6.701, 6.003, 13.939], [3.212, 7.801, 19.813], [9.715, 0.57, 18.107], [0.805, 6.01, 23.103], [1.726, 2.506, 19.393], [1.806, 9.491, 19.343], [0.662, 4.328, 19.43], [3.467, 7.759, 21.998], [6.05, 6.01, 23.11], [4.728, 3.462, 16.299], [0.739, 0.701, 19.602], [8.714, 7.761, 22.011], [3.963, 8.153, 15.53], [7.3, 9.511, 21.525], [7.054, 5.92, 19.374], [4.584, 6.011, 21.71], [10.162, 4.263, 23.531], [3.256, 2.523, 18.094], [2.103, 7.762, 23.476], [5.969, 0.858, 19.741], [9.83, 6.013, 21.717], [9.641, 7.777, 18.295], [6.938, 9.483, 19.454], [3.257, 0.549, 19.747], [3.47, 4.26, 21.995], [8.804, 1.177, 16.388], [8.326, 9.409, 18.023], [2.057, 2.512, 21.512], [5.634, 6.046, 17.785], [2.103, 4.256, 23.469], [4.472, 7.68, 18.206], [3.472, 0.76, 21.995], [8.718, 4.261, 22.01], [10.163, 0.761, 23.529], [9.833, 2.513, 21.717], [0.808, 9.507, 23.102], [0.634, 7.801, 19.718], [8.72, 0.76, 22.007], [2.103, 0.757, 23.466], [3.153, 4.357, 19.859], [7.143, 4.007, 13.477], [2.054, 6.016, 21.516], [10.161, 7.758, 23.534], [7.305, 2.515, 21.523], [4.051, 3.418, 14.588], [10.209, 4.313, 16.107], [10.08, 5.968, 15.256], [8.642, 10.425, 11.771], [7.767, 4.009, 10.458], [6.077, 0.807, 13.074], [0.172, 2.477, 17.953], [2.286, 2.67, 14.322], [0.631, 2.87, 15.377], [3.11, 6.04, 17.877], [8.477, 6.005, 17.946], [9.839, 4.437, 17.893], [4.843, 6.911, 14.293], [5.433, 9.465, 18.078], [4.234, 0.377, 16.257], [8.144, 0.907, 8.337], [2.338, 10.145, 14.76], [2.833, 0.884, 13.302], [8.14, 3.346, 17.647], [7.301, 2.954, 15.098]]}, "structure_after_r2SCAN": {"cell_angstrom": [10.5, 10.5, 29.0], "elements": "O O O O Si O O Si Si Si O O Si O O O O Si Si O O O O O Si Si O Si O O O O O Si Si Si O Si Si Si Si O O O O O O Si O O O O O O O O O O Si Si Si O O Si O O Si O O O Si O O O O O Hf O O Hf O O O O Hf O O O O O O O Hf O Hf O Hf O O Hf O O Hf Hf Hf Hf O Hf Hf O O Hf O O Hf O O O O O O Hf Hf O Hf O O O O O Hf Hf Hf O O Hf O Hf O O Hf O O O Ta O Li O O Li O O Li O O Ta Ta O O Li O Ta O O", "tags": "10110100000110001001000101100101011111111000110110010101111011101001000121111222212212211111221112221112111221121212212121112112121222221221122211111111111111111111", "positions_angstrom": [[4.494, 1.68, 13.622], [8.428, 9.501, 7.613], [1.339, 2.36, 9.722], [2.289, 6.224, 10.708], [6.46, 1.243, 6.136], [8.139, 7.916, 12.67], [7.334, 5.438, 5.853], [0.918, 10.482, 6.65], [5.293, 10.36, 8.381], [8.407, 6.592, 6.312], [3.147, 2.494, 6.219], [9.024, 4.543, 12.711], [7.737, 9.048, 11.556], [2.041, 4.934, 6.19], [6.105, 4.55, 8.103], [6.341, 0.931, 7.729], [5.067, 10.425, 9.948], [0.314, 2.493, 8.463], [7.405, 8.448, 8.308], [2.05, 10.253, 9.996], [0.814, 1.424, 7.373], [8.409, 8.034, 5.481], [5.873, 8.886, 7.92], [4.705, 5.345, 10.215], [0.693, 5.272, 7.057], [4.75, 9.388, 11.164], [6.715, 2.392, 12.174], [3.574, 0.929, 6.264], [9.287, 2.164, 8.856], [5.421, 2.813, 9.866], [3.861, 0.274, 7.74], [3.724, 9.79, 12.317], [2.281, 0.068, 5.752], [0.745, 9.452, 9.464], [7.71, 7.376, 14.198], [9.304, 4.072, 11.185], [4.27, 6.702, 12.486], [0.882, 6.355, 9.894], [9.102, 1.052, 10.606], [7.501, 1.76, 16.124], [1.937, 1.23, 10.738], [7.872, 6.982, 7.804], [10.147, 10.115, 5.702], [5.003, 0.852, 5.466], [6.186, 9.406, 11.953], [0.451, 7.943, 10.038], [0.218, 3.897, 7.722], [6.848, 2.632, 10.6], [9.642, 2.44, 11.348], [9.927, 5.966, 6.286], [1.153, 6.205, 8.285], [4.328, 8.007, 10.381], [7.592, 0.254, 5.476], [6.238, 7.969, 14.609], [3.555, 4.084, 8.23], [7.517, 1.253, 10.074], [3.55, 5.271, 14.85], [3.26, 1.754, 11.451], [3.228, 9.249, 15.544], [6.264, 4.364, 6.471], [3.866, 6.541, 10.908], [10.022, 10.464, 9.779], [10.324, 5.186, 10.452], [4.898, 4.13, 9.144], [1.17, 0.804, 12.153], [6.743, 2.852, 6.022], [3.355, 4.049, 6.604], [2.822, 8.989, 17.159], [0.94, 9.397, 7.854], [4.732, 4.597, 5.916], [8.635, 9.6, 6.003], [7.652, 8.565, 9.941], [4.407, 9.082, 21.256], [0.201, 9.046, 17.279], [5.221, 4.364, 13.291], [5.717, 3.7, 18.954], [1.554, 5.667, 18.951], [7.176, 0.336, 23.016], [1.878, 9.08, 21.05], [0.636, 2.082, 22.638], [7.176, 7.338, 23.028], [8.262, 7.258, 19.351], [7.176, 3.831, 23.022], [4.733, 3.836, 23.065], [4.424, 0.367, 17.682], [4.732, 7.33, 23.067], [4.411, 2.084, 21.251], [5.747, 7.241, 19.27], [8.344, 0.461, 19.28], [8.277, 3.84, 19.456], [0.246, 5.734, 17.306], [8.943, 7.22, 15.214], [5.881, 2.083, 22.645], [9.654, 9.082, 21.259], [4.16, 4.019, 17.735], [6.237, 1.302, 17.053], [6.991, 2.094, 19.006], [4.734, 0.335, 23.067], [7.127, 5.591, 21.067], [5.88, 9.082, 22.648], [6.959, 5.861, 14.006], [3.014, 7.422, 19.372], [9.578, 0.148, 17.631], [0.631, 5.583, 22.641], [1.624, 2.057, 18.909], [1.6, 9.081, 18.9], [0.504, 3.869, 18.94], [3.293, 7.332, 21.536], [5.875, 5.583, 22.648], [4.742, 3.198, 15.972], [0.536, 0.297, 19.152], [8.54, 7.334, 21.549], [3.825, 7.75, 15.206], [7.126, 9.084, 21.063], [6.927, 5.518, 18.922], [4.41, 5.585, 21.248], [9.988, 3.836, 23.069], [3.169, 2.111, 17.604], [1.929, 7.336, 23.014], [5.758, 0.42, 19.289], [9.656, 5.586, 21.255], [9.436, 7.358, 17.602], [6.815, 9.065, 18.992], [3.047, 0.192, 19.306], [3.296, 3.834, 21.533], [8.644, 0.678, 15.893], [8.183, 9.027, 17.545], [1.883, 2.085, 21.05], [5.487, 5.67, 17.314], [1.929, 3.83, 23.007], [4.333, 7.286, 17.802], [3.298, 0.333, 21.533], [8.544, 3.835, 21.548], [9.989, 0.334, 23.068], [9.658, 2.086, 21.255], [0.634, 9.08, 22.64], [0.429, 7.393, 19.156], [8.546, 0.334, 21.545], [1.929, 0.331, 23.004], [2.964, 3.88, 19.427], [7.213, 3.892, 13.403], [1.88, 5.589, 21.054], [9.987, 7.331, 23.072], [7.131, 2.088, 21.061], [3.912, 3.367, 14.383], [9.938, 3.906, 15.627], [9.894, 5.559, 14.702], [8.634, 10.387, 11.766], [7.789, 3.996, 10.482], [6.084, 0.807, 13.093], [0.168, 2.024, 17.346], [2.194, 2.439, 14.284], [0.517, 2.382, 15.369], [2.961, 5.648, 17.526], [8.298, 5.498, 17.445], [9.687, 4.014, 17.434], [4.929, 6.441, 14.186], [5.35, 9.024, 17.605], [4.26, -0.027, 15.69], [8.157, 0.913, 8.321], [2.144, 9.854, 14.49], [2.777, 0.766, 13.243], [8.075, 2.764, 17.293], [7.173, 2.57, 14.796]]}, "run_times": ["melt and quench of 2 cells with the learned potential PET-MAD, 64 runs (164 atoms): 1,994 to 6,087 s each on 4 vCPUs (AMD EPYC, Intel Xeon).", "r²SCAN relaxation, 128 runs (164 atoms): 133 to 857 s each on 16 vCPUs (AMD EPYC, Intel Xeon).", "HSE06 single point, 4 runs (164 atoms): 592 to 781 s each on 16 vCPUs (AMD EPYC, Intel Xeon)."]}